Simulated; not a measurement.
{"fragment": "Sc(Me-amd)3", "formula": "ScC12H27N6", "abbreviations": {"Me-amd": "N,N'-dimethylacetamidinate, C4H9N2"}, "face": "ScSi(010)", "about": "Part of a network of reactions for the thermal atomic layer deposition of ScSi on itself. The slab was cut from the crystal at rev-vdW-DF2's lattice (a = 3.975, b = 9.870, c = 3.658 Å), and is 7.6 Å thick, with its lowest 50% of atoms held and Sc and Si outermost. In rev-vdW-DF2 it had the lowest surface energy of 26 endings of 9 low-index faces that aren't polar, each in its smallest cell, at chemical potentials midway between those of the film's equilibria with its two neighbouring solids. In rev-vdW-DF2's tests of this slab with Cl, CO and an adatom, a finer k-mesh than the energies' moved an energy of adsorption by up to 0.01 eV (0.6%), a wider cell (where the site was the same) by 0.007 eV (0.3%), and more held layers by 0.02 eV (1.1%), where the percentages are of those energies' mean size. Its low work function can bring the program's warning of density in the vacuum, but 7.5 Å more vacuum moved the energies of HN(CH₃)₂, CH₃ and Br by at most 0.001 eV (0.1% of their binding).", "method": "Plane-wave PAW DFT. rev-vdW-DF2 made the structures and vibrations, from starts that learned potentials proposed, and r²SCAN+rVV10, optB88-vdW and RPBE are single points on those structures. optB88-vdW is close kin to rev-vdW-DF2, so their agreement shows little, and RPBE has no dispersion, so it binds large fragments too weakly. A star marks what is adsorbed. Each fragment is alone in its cell on a clean face, where a film that grows is crowded and rough. Energies are electronic, with no zero-point energy unless they say so. The slab is Sc44Si44, with its lowest 44 atoms held, in a cell of 1.60 nm² by 27.5 Å, with a dipole correction. Its k-mesh is 2×2 shifted for structures and 2×2 shifted for energies, which are extrapolated from a Gaussian smearing of 0.2 eV. Each energy had a search for lower electronic states. rev-vdW-DF2's also tested for a magnet, and the other methods have spin only where it found one. Free molecules and solids were relaxed in rev-vdW-DF2 too, in cells and meshes of their own, and each method has one cutoff for them and the slab. Atoms count as bonded within 1.22 times the sum of their covalent radii plus 0.1 Å, and hollows of different stacking aren't told apart. Wavenumbers are with the slab held still, so by the reduced mass the stretch of a bond to one of its atoms is too low, by up to about half where that atom is much the lighter.", "search": "The learned potential PET-MAD relaxed 112 starts, which were made by bringing the free molecule down onto the face, and as that could put its centre on the slab, 72 more that were docked. It then tried 96 changes to the lowest. Another learned potential relaxed 144 more starts. DFT relaxed 4 of the proposed structures.", "known_errors": ["Against 9 binding energies of H, O and small molecules on Ru, Rh and Ir, derived from measurements, the mean absolute error was 0.33 eV (29% of the mean size) in rev-vdW-DF2, 0.49 (43%) in r²SCAN+rVV10, 0.33 (29%) in optB88-vdW and 0.29 (25%) in RPBE. In rev-vdW-DF2, all of them were too strong. RPBE's error is mostly that of NH₃ and two alkanes, which it binds too weakly or not at all. In rev-vdW-DF2, 7 differences between them of over 0.2 eV (0.61 on average) were 25% off, and 100% had the right sign. So rev-vdW-DF2 missed our pass mark (0.2 eV and 25%, with differences under 50% off and 85% right in sign). Trends between faces are barely tested. No measured case had a halogen, a precursor or a large ligand, or was on Mo or a compound.", "In all 26 whole reactions that were checked against tabulated enthalpies (of metal halides, carbonyls and RuO₄), all four methods put the way from the gaseous precursor to the film too far uphill, by a mean 1.6 to 1.9 eV a molecule (47% to 57% of the mean size). Their spread doesn't show this error, and how it's shared among the steps is unknown.", "A random 75 early fragments were searched again, about three times as hard and from another seed. In rev-vdW-DF2 that found a state over 0.1 eV lower (3% of a mean formation energy) in 6 of them, by at most 0.8 eV. The larger ones among them had had about 50 to 65 starts on PET-MAD, where later ones have 112."], "adsorption_energy_eV": {"reaction": "Sc(Me-amd)3(g) → Sc(Me-amd)3*", "rev-vdW-DF2": -4.05, "r²SCAN+rVV10": -4.23, "optB88-vdW": -4.31, "RPBE": -0.87, "range": "3.44 eV, 102% of their mean size (0.26 eV without RPBE)", "signs": "agree"}, "formation_energy_eV": {"reaction": "Sc(solid) + 12 CH4(g) + 6 NH3(g) → Sc(Me-amd)3* + 19.5 H2(g)", "rev-vdW-DF2": 5.89, "r²SCAN+rVV10": 7.34, "optB88-vdW": 5.16, "RPBE": 12.06, "range": "6.90 eV, 91% of their mean size (2.18 eV without RPBE)", "signs": "agree"}, "desorption": {"about": "Whole, by detailed balance with an ideal gas, assuming that every collision sticks with no barrier, on 15 sites a nm². It may react sooner. The adsorbate's atoms vibrate harmonically on a rigid slab, with imaginary modes and those under 50 cm⁻¹ raised to that, which understates the entropy of what is loosely bound.", "°C": [200, 300, 400], "rev-vdW-DF2_zero_point_change_on_adsorbing_eV": 0.08, "free_energy_of_adsorption_at_10_Pa_eV": {"rev-vdW-DF2": [-2.15, -1.76, -1.37], "r²SCAN+rVV10": [-2.32, -1.93, -1.54], "optB88-vdW": [-2.4, -2.01, -1.63]}, "log10_rate_constant_per_s": {"rev-vdW-DF2": [-19.2, -11.8, -6.7], "r²SCAN+rVV10": [-21.1, -13.4, -8.0], "optB88-vdW": [-21.9, -14.1, -8.6], "range": [2.7, 2.3, 1.9]}, "unbound_at_this_structure_or_too_weakly_bound_for_a_rate_in": ["RPBE"]}, "in_rev-vdW-DF2": {"bonded": "Sc to 4 Sc and 1 Si; N to 1 Sc (×4)", "bonds_to_the_slab_Å": {"Sc1–Si(s)": [2.82], "Sc1–Sc(s)": [3.35, 3.36, 3.63, 3.64], "N6–Sc(s)": [2.29], "N12–Sc(s)": [2.33], "N21–Sc(s)": [2.29], "N27–Sc(s)": [2.33]}, "own_bonds_Å": {"Sc1–N6": 2.37, "C2–N6": 1.47, "Sc1–C7": 2.6, "N6–C7": 1.35, "C7–C8": 1.5, "Sc1–N12": 2.34, "C7–N12": 1.34, "N12–C13": 1.46, "Sc1–N21": 2.37, "C17–N21": 1.47, "Sc1–C22": 2.6, "N21–C22": 1.35, "C22–C23": 1.5, "Sc1–N27": 2.34, "C22–N27": 1.34, "N27–C28": 1.46, "Sc1–N36": 2.29, "C32–N36": 1.44, "Sc1–C37": 2.7, "N36–C37": 1.32, "C37–C38": 1.51, "Sc1–N42": 2.25, "C37–N42": 1.35, "N42–C43": 1.45}, "bader_charge_e": -0.69, "bader_charges_e": {"Sc1": 1.75, "C2": 0.29, "N6": -1.23, "C7": 0.94, "C8": 0.01, "N12": -1.23, "C13": 0.31, "C17": 0.29, "N21": -1.23, "C22": 0.94, "C23": 0.01, "N27": -1.23, "C28": 0.31, "C32": 0.34, "N36": -1.19, "C37": 0.99, "C38": -0.0, "N42": -1.18, "C43": 0.37}, "work_function_eV": {"clean": 2.94, "with_it": 2.07}, "d_band_centre_of_the_bonded_atoms_when_clean_eV": 1.38, "largest_move_of_a_slab_atom_Å": 0.12, "wavenumbers_cm-1": "41 53 55 66 72 78 81 85 90 94 103 105 124 129 138 147 151 153 156 177 178 183 199 208 231 241 246 250 258 272 284 287 299 300 317 321 325 343 348 362 381 384 509 512 524 528 538 549 562 569 570 778 778 782 939 939 947 991 992 1001 1019 1019 1046 1060 1060 1075 1083 1085 1088 1106 1107 1108 1128 1130 1131 1135 1136 1177 1331 1331 1338 1345 1348 1365 1367 1377 1390 1391 1395 1398 1400 1413 1415 1419 1423 1425 1427 1430 1438 1441 1443 1445 1447 1452 1454 1457 1457 1461 1477 1479 1538 2843 2850 2870 2875 2883 2884 2890 2892 2933 2934 2937 2941 2943 2943 2946 2948 2950 2950 2972 2975 2978 2979 2990 2999 3057 3065 3070", "poses_and_their_eV_above_it_on_the_structures_mesh": [["Sc to 4 Sc and 1 Si; N to 1 Sc (×4)", 0.0], ["Sc to 4 Sc and 1 Si; N to 1 Sc (×5); C to 1 Sc (×2); H to 1 Sc", 0.56]], "structure_Å": "Sc1 0.00 0.00 2.34; C2 -3.40 -0.20 3.00; H3 -3.54 -1.18 2.51; H4 -4.36 0.34 2.93; H5 -3.18 -0.39 4.07; N6 -2.32 0.50 2.32; C7 -1.92 1.70 2.80; C8 -2.62 2.41 3.92; H9 -3.54 1.90 4.22; H10 -2.87 3.43 3.59; H11 -1.96 2.50 4.80; N12 -0.79 2.20 2.26; C13 -0.26 3.42 2.87; H14 -0.95 4.27 2.77; H15 0.00 3.28 3.94; H16 0.67 3.71 2.35; C17 -1.24 -3.17 3.01; H18 -1.02 -4.26 2.95; H19 -1.35 -2.89 4.07; H20 -2.21 -3.01 2.52; N21 -0.23 -2.36 2.32; C22 1.03 -2.34 2.81; C23 1.48 -3.22 3.94; H24 2.40 -3.75 3.63; H25 1.73 -2.62 4.82; H26 0.73 -3.96 4.22; N27 1.85 -1.43 2.27; C28 3.17 -1.28 2.89; H29 3.73 -0.48 2.37; H30 3.78 -2.20 2.79; H31 3.11 -1.00 3.95; C32 2.69 1.97 3.62; H33 2.98 2.16 2.57; H34 2.52 2.96 4.09; H35 3.57 1.52 4.12; N36 1.53 1.12 3.63; C37 0.96 0.72 4.75; C38 1.44 1.12 6.13; H39 2.32 1.77 6.09; H40 0.64 1.64 6.68; H41 1.70 0.22 6.72; N42 -0.11 -0.07 4.58; C43 -0.83 -0.56 5.74; H44 -0.19 -1.17 6.42; H45 -1.26 0.25 6.36; H46 -1.66 -1.20 5.42; Si(s) -0.20 -0.15 -0.47; Sc(s) 2.40 -0.74 0.11; Sc(s) -2.83 0.37 0.09; Sc(s) -0.52 -2.81 0.09; Sc(s) 0.04 2.51 0.11"}, "run_times": ["a search for a fragment's poses with the learned potential PET-MAD (134 atoms): 4,236 s on 16 vCPUs (AMD EPYC).", "relaxations with a learned potential, and not DFT (134 atoms): 71 s on one shared H100.", "rev-vdW-DF2 relaxation of a slab, 5 runs (88 to 134 atoms): 95 to 956 s each on 16 vCPUs (AMD EPYC, Intel Xeon).", "rev-vdW-DF2 single point on a slab, with a search for lower electronic states, 3 runs (88 to 134 atoms): 34 to 872 s each on 16 vCPUs (AMD EPYC, Intel Xeon).", "r²SCAN+rVV10 single point on a slab, with a search for lower electronic states, 2 runs (88 to 134 atoms): 149 to 173 s each on 16 vCPUs (AMD EPYC, Intel Xeon).", "optB88-vdW single point on a slab, with a search for lower electronic states, 2 runs (88 to 134 atoms): 49 to 84 s each on 16 vCPUs (AMD EPYC).", "RPBE single point on a slab, with a search for lower electronic states, 2 runs (88 to 134 atoms): 41 to 48 s each on 16 vCPUs (AMD EPYC, Intel Xeon).", "rev-vdW-DF2 force constants of an adsorbate by finite differences in the DFT code, 8 runs (134 atoms): 600 to 3,129 s each on 16 vCPUs (AMD EPYC, Intel Xeon)."]}